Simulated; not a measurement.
{"formula": "FeGa2Se4", "space_group": "I-4", "property": "surface energy and band edges", "of": {"face": "(1 0 1)", "terminations": ["Se, with Fe at 0.65 Å beneath it as cut", "Se, with Ga at 0.62 Å beneath it as cut"]}, "method": {"name": "r²SCAN on a slab", "program": "dft"}, "notes": ["The cut breaks 2.9 Fe–Se (2.46 Å) and 2.9 Ga–Se (2.42 Å) bonds per nm², for the two new faces together.", "The slab's two sides differ, so its energy and stress are their means, and any pair of numbers is in the order of the terminations.", "The slab is bare and stoichiometric. A learned potential (PET-OMat) chose its cut.", "The remaining notes are on the crystal's structure and ground state.", "r²SCAN can choose the wrong magnetic order, or give one to a crystal that really has none."], "caution": "Some of these results are doubtful; see the notes after them.", "values": {"mean_surface_energy_J_per_m2": null, "ionisation_energy_eV": null, "electron_affinity_eV": null}, "structure": {"cell": {"a": 5.649, "c": 10.729}, "sites": [["Fe", "2a", 0, 0, 0], ["Ga", "2b", 0, 0, 0.5], ["Ga", "2c", 0, 0.5, 0.25], ["Se", "8g", 0.2454, 0.2602, 0.8691]], "relaxed_in": "r²SCAN", "starting_structure": "a calculated one from the Alexandria database", "slab": {"atoms": 42, "thickness_A": 30.0, "surface_cell": {"a": 5.65, "b": 6.69, "gamma": 115.0}}}, "ground_state": {"method": "r²SCAN", "program": "dft", "energy_above_hull_meV_per_atom": 11, "magnetic_order": "antiferromagnetic"}, "notes_on_the_results": {"notes": ["As cut, the slab has an electric field inside, from a polar cut or from charge that passes between its sides, and it wasn't relaxed. Another termination of this face needn't have one. Such a field tilts a slab's levels, and makes its energy depend on its thickness. So its figures are unreliable, and none is given as a value.", "The remaining notes are on the crystal's structure and ground state.", "Another structure of this formula, one from the Materials Project in space group P-42m, lies 7 meV per atom below the crystal.", "Without a U, the gap in r²SCAN of a compound with moments on an open d shell can be several times too narrow."], "on_the_method": {"known_error": "None applies, since it gives no value."}}, "run_times": {"this_property": ["The learned potential PET-OMat, first guess at the structure, which DFT may not use (14 atoms): 14 s on 4 vCPUs (AMD EPYC).", "The learned potential PET-OMat, screening and relaxations of candidate slabs, 5 runs (at most 96 atoms): from 46 s (1 face) to 6.9 min (13 faces) on 16 vCPUs, summing to 11 min.", "r²SCAN single point, 34 runs (spin-polarised): from 27 s (14 atoms, 105 k-points) to 69 min (42 atoms, 90 k-points, cell with vacuum) on 16 vCPUs, summing to 5.7 h.", "r²SCAN relaxation in a fixed cell, 8 runs (spin-polarised, cell with vacuum): from 2.2 min (56 atoms, 4 k-points, 5 steps) to 13 min (84 atoms, 4 k-points, 11 steps) on 16 vCPUs (Intel Xeon), summing to 50 min.", "r²SCAN single point with band energies, 3 runs (spin-polarised): from 73 s (14 atoms, 60 k-points, bands at 1 k-point) to 51 min (84 atoms, 9 k-points, bands at 14 k-points, cell with vacuum) on 16 vCPUs (Intel Xeon), summing to 64 min.", "r²SCAN single point with band energies (14 atoms, 24 k-points, bands at 1 k-point, spin-polarised): 56 s on 4 vCPUs (Intel Xeon).", "HSE06 single point with band energies (14 atoms, 24 k-points, bands at 4 k-points, spin-polarised): 2.1 min on 16 vCPUs (Intel Xeon).", "HSE06 single point, 3 runs (spin-polarised, cell with vacuum): from 8.0 min (28 atoms, 8 k-points) to 26 min (56 atoms, 4 k-points) on 16 vCPUs (Intel Xeon), summing to 49 min.", "Together these used 138 vCPU-hours.", "These runs were for 8 cuts of its faces together."]}}